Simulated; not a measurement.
{"title": "Y dissolved in WSi₂", "series": ["Guests in WSi₂, on the Si site", "Guests in WSi₂, on the W site", "Y in silicides, on a metal's site", "Y in silicides, on a non-metal's site"], "method": "Plane-wave PAW DFT in our DFT code, in a neutral periodic cell of the ideal crystal, of fixed size, at 0 K, with no zero-point energy or spin–orbit coupling. The learned potential PET-OMat-S 1.0 proposed starting structures, and gives none of the values. r²SCAN relaxed them with quicker settings: a 2×2×2 k-mesh, a smearing of 0.2 eV, coarser grids, larger cores for a host's late metals, and plane waves that fade out around 390 eV. r²SCAN's energies are single points at those structures, on a 5×5×5 mesh (interpolated from a coarser one) with that cutoff at 390 eV and a search for lower electronic and magnetic states, and are extrapolated from a smearing of 0.1 eV to none. PBEsol, RPBE and optB86b-vdW gave single points on the coarse mesh, with spin only where r²SCAN has moments and with those structures stretched to each one's own lattice, and take r²SCAN's correction for the mesh.", "definitions": "A solution energy is that of putting one guest atom in the crystal, and is positive where that costs energy. The guest comes from hexagonal close-packed Y. A removed host atom goes to a reservoir at either of two limits. Each is where the host meets that pure element (body-centred cubic W; diamond-cubic Si) or, if that comes first, where the other element's vacancies cost nothing. Each method has its own limits, which are named as in r²SCAN. These are outer bounds, which ignore antisites, the host's other compounds and any that the guest would form. A relaxation volume is by how much the defect would swell the crystal at a fixed shape (which the bulk modulus also assumes), from the cell's pressure. The strain energy is roughly what that swelling would take off the solution energy, and hasn't been taken off. A route's highest saddle includes the making of any vacancy, and so is its activation energy in equilibrium, along its easiest direction. Routes and sites that aren't listed aren't compared, and may be lower.", "known_errors": "These solution energies haven't been checked against measurements. In compounds, activation energies were on average 51% off the measured ones, and 9 of 10 were too high. That misses our mark for the values. In tests, a final mesh 1.6 times as dense moved 9 solution energies by 0.03 eV on average (0.9% of their size, and 0.06 eV at most). Cells of twice the size moved 15 solution energies by 0.05 eV on average (1.4% of their size, and 0.19 eV at most). VASP in our DFT code's place moved 9 solution energies by 0.01 eV on average (0.3% of their size, and 0.03 eV at most).", "doubts": ["Some of these results are doubtful; see the notes after them."], "host": {"name": "WSi₂", "structure": "tetragonal MoSi₂ type", "space_group": "I4/mmm (139)", "r²SCAN lattice constants, Å": [3.212, 3.212, 7.804], "r²SCAN bulk modulus, GPa": 234, "supercell": "192 sites, at least 15.03 Å from their images", "formation energy, eV per atom": {"r²SCAN": -0.31, "PBEsol": -0.45, "RPBE": -0.3, "optB86b-vdW": -0.31}, "r²SCAN mean Bader charges, e": {"W": 0.09, "Si": -0.04}, "r²SCAN chemical potentials, in eV from the pure elements'": {"W-rich": {"W": 0.0, "Si": -0.47}, "Si-rich": {"W": -0.94, "Si": 0.0}}}, "sites": {"on the W site": {"solution energy, eV": {"against pure W": {"r²SCAN": 3.08, "PBEsol": 2.54, "RPBE": 2.54, "optB86b-vdW": 2.34}, "W-rich": {"r²SCAN": 3.08, "PBEsol": 2.54, "RPBE": 2.54, "optB86b-vdW": 2.34}, "Si-rich": {"r²SCAN": 2.15, "PBEsol": 1.21, "RPBE": 1.63, "optB86b-vdW": 1.42}}, "agreement": "r²SCAN, PBEsol, RPBE and optB86b-vdW put its value against pure W from 2.34 to 3.08 eV, a spread of 24% of r²SCAN's value.", "in r²SCAN": {"guest's nearest atoms' distances, Å": {"Si": [2.68, 2.68, 2.71, 2.71, 2.71, 2.71, 2.71, 2.71, 2.71, 2.71], "W": [3.23, 3.23, 3.23, 3.23]}, "guest's Bader charge, e": 1.26, "guest's Bader volume, Å³": 12.1, "guest's moment, μB": 0.0, "relaxation volume, Å³": 13.5, "those distances in the perfect crystal, Å": {"Si": [2.61, 2.61, 2.61, 2.61, 2.61, 2.61, 2.61, 2.61, 2.61, 2.61], "W": [3.21, 3.21, 3.21, 3.21]}, "guest's distance from the site, Å": 0.0, "largest move of a host atom, Å": 0.1, "strain energy of the fixed cell, eV": 0.05, "atoms around the guest (x y z from it, Å)": "Si 0.00 0.00 -2.68; Si 0.00 0.00 2.68; Si 1.67 -1.67 1.32; Si 1.67 -1.67 -1.32; Si -1.67 1.67 -1.32; Si 1.67 1.67 -1.32; Si -1.67 -1.67 1.32; Si -1.67 1.67 1.32; Si 1.67 1.67 1.32; Si -1.67 -1.67 -1.32; W 0.00 3.23 0.00; W 0.00 -3.23 0.00; W -3.23 0.00 0.00; W 3.23 0.00 0.00"}}, "on the Si site": {"solution energy, eV": {"against pure Si": {"r²SCAN": 3.57, "PBEsol": 3.54, "RPBE": 3.32, "optB86b-vdW": 3.08}, "W-rich": {"r²SCAN": 3.11, "PBEsol": 2.87, "RPBE": 2.87, "optB86b-vdW": 2.62}, "Si-rich": {"r²SCAN": 3.57, "PBEsol": 3.54, "RPBE": 3.32, "optB86b-vdW": 3.08}}, "agreement": "r²SCAN, PBEsol, RPBE and optB86b-vdW put its value against pure Si from 3.08 to 3.57 eV, a spread of 14% of r²SCAN's value.", "in r²SCAN": {"guest's nearest atoms' distances, Å": {"W": [2.71, 2.79, 2.79, 2.79, 2.79], "Si": [2.72, 2.72, 2.72, 2.72, 2.72, 3.17, 3.17, 3.17, 3.17]}, "guest's Bader charge, e": 1.39, "guest's Bader volume, Å³": 11.8, "guest's moment, μB": 0.0, "relaxation volume, Å³": 16.4, "those distances in the perfect crystal, Å": {"Si": [2.58, 2.63, 2.63, 2.63, 2.63, 3.21, 3.21, 3.21, 3.21], "W": [2.61, 2.61, 2.61, 2.61, 2.61]}, "guest's distance from the site, Å": 0.08, "largest move of a host atom, Å": 0.18, "strain energy of the fixed cell, eV": 0.08, "atoms around the guest (x y z from it, Å)": "W 0.00 0.00 -2.71; Si 0.00 0.00 2.72; Si 1.68 -1.68 -1.32; Si 1.68 1.68 -1.32; Si -1.68 -1.68 -1.32; Si -1.68 1.68 -1.32; W 1.68 -1.68 1.46; W 1.68 1.68 1.46; W -1.68 -1.68 1.46; W -1.68 1.68 1.46; Si 3.17 0.00 0.09; Si 0.00 -3.17 0.09; Si 0.00 3.17 0.09; Si -3.17 0.00 0.09"}}}, "compared": {"W-rich": {"lowest of these sites": {"r²SCAN": "W site", "PBEsol": "W site", "RPBE": "W site", "optB86b-vdW": "W site"}, "each route's highest saddle over the guest on its lowest site, eV": {"by W vacancies": {"r²SCAN": 9.06, "PBEsol": 8.99, "RPBE": 8.32, "optB86b-vdW": 8.44}}}, "Si-rich": {"lowest of these sites": {"r²SCAN": "W site", "PBEsol": "W site", "RPBE": "W site", "optB86b-vdW": "W site"}, "each route's highest saddle over the guest on its lowest site, eV": {"by W vacancies": {"r²SCAN": 8.13, "PBEsol": 7.66, "RPBE": 7.41, "optB86b-vdW": 7.52}}}}, "notes_on_the_results": {"doubts": ["The route by W vacancies has doubts, which its own record lists."]}, "run_times": ["r²SCAN relaxation of the perfect supercell, in our DFT code (192 atoms): 130 s on 16 vCPUs (AMD EPYC).", "r²SCAN single points at the full cutoff, on the fine mesh with a search for lower electronic states, and on the coarse mesh, in our DFT code (192 atoms): 956 s on 32 vCPUs (AMD EPYC).", "single points in PBEsol, RPBE, optB86b-vdW, in our DFT code (192 atoms): 189 s on 8 vCPUs (AMD EPYC).", "relaxations of a reference crystal or molecule in each functional, in our DFT code, 8 runs (1 to 8 atoms): 4 to 53 s each on 8 vCPUs (AMD EPYC, Intel Xeon).", "a search for single sites' forms with the learned potential PET-OMat-S 1.0, which only proposes structures, 2 runs (192 atoms): 72 to 76 s each on 4 vCPUs (AMD EPYC).", "r²SCAN relaxations of one site, in our DFT code, 2 runs (192 atoms): 146 to 161 s each on 8 vCPUs (AMD EPYC).", "r²SCAN single points at the full cutoff, on the fine mesh with a search for lower electronic states, and on the coarse mesh, in our DFT code, 2 runs (192 atoms): 45 to 48 s each on one H100.", "single points in PBEsol, RPBE, optB86b-vdW, in our DFT code, 2 runs (192 atoms): 12 to 17 s each on one H100."]}